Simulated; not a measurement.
{"formula": "HfTa(PO4)3", "space_group": "R3c", "property": "phonon spectrum", "method": {"name": "harmonic phonons by finite displacements in r²SCAN", "program": "The DFT code for the forces and phonopy 4.13 for the interpolation, with our own scripts for the force constants and sums", "known_error": "In our tests of r²SCAN on insulators without moments, the highest optical frequency at Γ, without any longitudinal shift, was typically 1.3% from the measured one (91 crystals) and the entropy at 298 K 1.2% (62), with nine in ten within about 6 and 4%, but one soft polar mode was 30% too low."}, "notes": ["The force constants are from frozen waves at 4 distinct wavevectors, on a superlattice that is at least 17 Å across.", "The LO–TO splitting is from Born charges and ε∞ found by perturbation theory with r²SCAN.", "The sums over the modes are given whether or not the crystal survives to each temperature, and leave out anharmonicity and thermal expansion.", "An instability between the calculated wavevectors could be missed, as could a weak one to a uniform strain.", "The Debye temperature is that of a Debye spectrum with the same mean frequency, and can lie far from the usual one, which rests on the sound waves.", "The dispersion's lines are in the reciprocal axes of the conventional cell, and run from Γ up to the wave that doubles the primitive cell. A point with * is interpolated, which is least sure for the lowest branches, and can make a real mode imaginary. At ζ = 0 the longitudinal modes have their shift for that direction. Only the lowest and the highest modes are listed, and … stands for the rest.", "Wavevectors q are in the reciprocal axes of the conventional cell.", "The values leave out spin–orbit coupling.", "The remaining notes are on the crystal's structure and ground state.", "In a wide-gap oxide of Ti, V, Nb, Ta, Mo or W, the gap in r²SCAN is typically 0 to 15% below the measured edge of absorption, by our tests."], "structure": {"cell": {"a": 8.774, "c": 22.51}, "sites": [["Hf", "6a", 0, 0, -0.0016], ["Ta", "6a", 0, 0, 0.215], ["P", "18b", 0.0564, 0.3805, 0.2745], ["O", "18b", 0.0225, 0.1966, 0.5534], ["O", "18b", 0.0445, 0.1999, 0.2649], ["O", "18b", 0.1447, 0.4601, 0.618], ["O", "18b", 0.1742, 0.4663, 0.3296]], "relaxed_in": "r²SCAN", "starting_structure": "a calculated one from the Materials Project"}, "values": {"has_imaginary_modes": false, "highest_frequency_cm-1": 1297, "optical_frequencies_at_gamma_cm-1": [46, 46, 55, 98, 107, 107, 115, 115, 123, 123, 123, 137, 142, 142, 150, 150, 158, 162, 168, 190, 190, 193, 207, 207, 218, 225, 225, 238, 241, 241, 241, 247, 247, 291, 291, 296, 302, 302, 307, 315, 317, 317, 351, 351, 375, 376, 376, 408, 408, 412, 412, 415, 429, 433, 433, 437, 444, 552, 552, 554, 566, 566, 572, 574, 574, 590, 590, 593, 594, 632, 632, 633, 650, 650, 652, 929, 929, 939, 952, 952, 994, 994, 1008, 1023, 1023, 1097, 1097, 1101, 1101, 1106, 1109, 1120, 1120, 1123, 1129, 1129, 1211, 1240, 1297], "frequencies_at_zone_boundary_cm-1": {"q = (1/2, 0, 1/2)": [33, 33, 61, 61, 74, 74, 85, 85, 101, 101, 111, 111, 135, 135, 141, 141, 150, 150, 156, 156, 170, 170, 191, 191, 198, 198, 211, 211, 212, 212, 235, 235, 241, 241, 253, 253, 288, 288, 303, 303, 311, 311, 322, 322, 351, 351, 363, 363, 392, 392, 406, 406, 412, 412, 419, 419, 432, 432, 444, 444, 553, 553, 564, 564, 573, 573, 578, 578, 585, 585, 594, 594, 635, 635, 639, 639, 652, 652, 937, 937, 944, 944, 984, 984, 1010, 1010, 1030, 1030, 1098, 1098, 1102, 1102, 1111, 1111, 1125, 1125, 1127, 1127, 1213, 1213, 1278, 1278], "q = (0, 0, 3/2)": [55, 55, 79, 79, 79, 79, 92, 92, 92, 92, 116, 116, 131, 131, 134, 134, 134, 134, 175, 175, 175, 175, 178, 178, 196, 196, 212, 212, 212, 212, 239, 239, 239, 239, 255, 255, 298, 298, 298, 298, 304, 304, 328, 328, 328, 328, 386, 386, 397, 397, 397, 397, 422, 422, 422, 422, 424, 424, 440, 440, 563, 563, 563, 563, 563, 563, 581, 581, 581, 581, 593, 593, 641, 641, 641, 641, 648, 648, 938, 938, 938, 938, 1006, 1006, 1011, 1011, 1011, 1011, 1098, 1098, 1098, 1098, 1115, 1115, 1126, 1126, 1126, 1126, 1207, 1207, 1283, 1283], "q = (0, 1/2, 1)": [58, 59, 63, 65, 70, 74, 84, 89, 89, 96, 98, 99, 109, 112, 117, 134, 139, 145, 157, 158, 180, 194, 196, 199, 201, 207, 210, 220, 222, 226, 232, 238, 239, 246, 248, 250, 287, 288, 299, 307, 308, 310, 316, 317, 333, 342, 364, 371, 393, 393, 397, 400, 411, 411, 422, 422, 429, 432, 442, 444, 553, 562, 564, 566, 566, 571, 573, 581, 584, 586, 593, 594, 634, 636, 642, 646, 648, 653, 929, 932, 935, 952, 989, 1003, 1004, 1005, 1026, 1028, 1099, 1101, 1101, 1105, 1105, 1110, 1123, 1125, 1129, 1130, 1207, 1213, 1273, 1285]}, "dispersion_cm-1": {"(ζ, 0, 0)": {"ζ = 0": [0, 0, 0, 46, 46, 55, 98, 107, 107, 115, 115, 123, 123, 123, 137, 142, 143, 150, 151, 158, 162, "…", 1129, 1211, 1235, 1240, 1297], "ζ = 3/4*": [43, 49, 59, 64, 73, 73, 85, 90, 102, 107, 111, 118, 119, 126, 131, 133, "…", 1129, 1205, 1212, 1276, 1285], "ζ = 3/2": [58, 59, 63, 65, 70, 74, 84, 89, 89, 96, 98, 99, 109, 112, 117, "…", 1130, 1207, 1213, 1273, 1285]}, "(ζ, ζ, 0)": {"ζ = 0": [0, 0, 0, 46, 46, 55, 98, 107, 107, 115, 115, 123, 123, 123, 137, 142, 143, 150, 151, 158, 162, "…", 1129, 1211, 1235, 1240, 1297], "ζ = 1/3*": [38, 44, 60, 66, 67, 73, 80, 81, 88, 101, 106, 111, 119, 124, 136, "…", 1128, 1210, 1214, 1277, 1279], "ζ = 1/2": [58, 59, 63, 65, 70, 74, 84, 89, 89, 96, 98, 99, 109, 112, 117, "…", 1130, 1207, 1213, 1273, 1285]}, "(0, 0, ζ)": {"ζ = 0": [0, 0, 0, 46, 46, 55, 98, 107, 107, 115, 115, 123, 123, 123, 138, 142, 142, 150, 150, 158, 165, 169, 190, 190, 193, "…", 1129, 1129, 1192, 1211, 1273, 1297], "ζ = 3/4*": [33, 41, 41, 60, 65, 65, 98, 98, 104, 115, 115, 118, 121, 121, 131, 137, 137, 150, 166, 168, 168, 179, 179, "…", 1129, 1129, 1197, 1212, 1276, 1293], "ζ = 3/2": [55, 55, 79, 79, 79, 79, 92, 92, 92, 92, 116, 116, 131, 131, 134, 134, 134, 134, 175, 175, 175, 175, 178, 178, 196, 196, 212, 212, 212, 212, 239, 239, 239, 239, 255, 255, 298, 298, 298, 298, 304, 304, 328, 328, 328, 328, "…", 1098, 1098, 1098, 1098, 1115, 1115, 1126, 1126, 1126, 1126, 1207, 1207, 1283, 1283]}}, "density_of_states": {"bin_width_cm-1": 100, "percent_of_modes": [9, 15, 13, 12, 10, 12, 6, 0, 0, 6, 6, 8, 4]}, "mean_frequency_cm-1": 501, "mean_frequency_by_element_cm-1": {"Hf": 168, "Ta": 189, "P": 663, "O": 514}, "debye_temperature_of_the_mean_frequency_K": 960, "widest_gap_cm-1": 275, "branch_groups": [{"branches": 36, "range_cm-1": [0, 264], "kinetic_energy_percent": {"O": 62, "Hf": 14, "Ta": 14}}, {"branches": 10, "range_cm-1": [286, 353], "kinetic_energy_percent": {"O": 84}}, {"branches": 14, "range_cm-1": [361, 445], "kinetic_energy_percent": {"O": 94}}, {"branches": 12, "range_cm-1": [552, 596], "kinetic_energy_percent": {"O": 54, "P": 43}}, {"branches": 6, "range_cm-1": [632, 654], "kinetic_energy_percent": {"O": 63, "P": 34}}, {"branches": 4, "range_cm-1": [929, 952], "kinetic_energy_percent": {"O": 67, "P": 33}}, {"branches": 6, "range_cm-1": [969, 1044], "kinetic_energy_percent": {"O": 72, "P": 28}}, {"branches": 10, "range_cm-1": [1096, 1130], "kinetic_energy_percent": {"O": 80, "P": 20}}, {"branches": 4, "range_cm-1": [1192, 1297], "kinetic_energy_percent": {"O": 68, "P": 32}}], "zero_point_energy_meV_per_atom": 93.1, "vibrational_free_energy_meV_per_atom": {"50 K": 93, "100 K": 91, "200 K": 83, "298 K": 68, "600 K": -8, "1000 K": -159}, "vibrational_entropy_J_per_K_mol_atoms": {"50 K": 1.5, "100 K": 4.8, "200 K": 11.4, "298 K": 17.2, "600 K": 30.4, "1000 K": 41.9}, "isochoric_heat_capacity_J_per_K_mol_atoms": {"50 K": 2.9, "100 K": 6.9, "200 K": 12.5, "298 K": 16.1, "600 K": 21.4, "1000 K": 23.4}, "isochoric_specific_heat_at_298_K_J_per_g_K": 0.424, "mean_on_site_force_constant_N_per_m": {"Hf": 447, "Ta": 582, "P": 1025, "O": 371}, "rms_displacement_along_one_axis_at_298_K_Å": {"Hf": 0.067, "Ta": 0.062, "P": 0.074, "O": 0.119}, "rms_displacement_along_one_axis_at_0_K_Å": {"Hf": 0.029, "Ta": 0.027, "P": 0.039, "O": 0.063}, "rms_displacement_by_axis_at_298_K_Å": {"Hf": {"c": 0.069, "perpendicular to c": 0.066}, "Ta": {"c": 0.065, "perpendicular to c": 0.061}, "P": {"c": 0.079, "perpendicular to c": 0.071}, "O": {"c": 0.12, "perpendicular to c": 0.118}}}, "ground_state": {"method": "r²SCAN", "program": "dft", "energy_above_hull_meV_per_atom": 0, "magnetic_order": "none"}, "notes_on_the_results": {"notes": ["The optical frequencies at Γ are without the shift of the longitudinal modes, which takes none above the highest.", "The zone's boundary is listed only where a wave doubles the cell. The softest mode there has 64% of its kinetic energy on O, 15% on P and 13% on Hf. O moves furthest."]}, "run_times": {"this_property": ["r²SCAN single point (34 atoms, 32 k-points): 38 s on 4 vCPUs (AMD EPYC).", "r²SCAN single point, 153 runs: from 12 s (34 atoms, 32 k-points) to 44 s (68 atoms, 16 k-points) on 16 vCPUs (AMD EPYC), summing to 65 min.", "r²SCAN DFPT permittivity and Born charges with their ground state (34 atoms, 25 k-points, further k-points of its own for the field's response): 22 s on 16 vCPUs (AMD EPYC).", "phonopy, phonon spectrum and thermal properties from given force constants (34 atoms): 9 s on 4 vCPUs (AMD EPYC).", "phonopy, phonon density of states from given force constants (34 atoms): 4 s on 4 vCPUs (AMD EPYC).", "phonopy, phonon dispersion from given force constants (34 atoms): 2 s on 4 vCPUs (AMD EPYC).", "Together these used 17 vCPU-hours."]}}